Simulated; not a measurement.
{"formula": "CoAsP", "space_group": "P2_1/c", "property": "orbital make-up of the electronic states", "method": {"name": "r²SCAN, with Löwdin's projections of the states", "program": "our DFT code", "known_error": "In our tests on 61 crystals, our DFT code and VASP agreed within 0.05 eV on a centre and 1 point on a share nine times in ten, but another choice of orbitals often changes a share by 10 to 60% of itself, and typically moves a centre by 0.1 eV, or by 0.3 for an early metal's d and 0.7 for a metal's p."}, "notes": ["Our DFT code projects the states on free atoms' orbitals, made orthogonal by Löwdin's method, and our own script averages over energy, so counts and shares are approximate.", "A shell's centre is the mean energy of the middle 80% of its filled states, over all its element's atoms, and its marks are the means around their 10% and 90% points. Its count includes its share of the bonds, so a formally empty shell has one too.", "Energies are from the valence-band top, and states are counted down to −12 eV, or −17 for As 4s, As 4p and P 3p. A shell may have gaps between its marks, so its centre is a mean and needn't be a level. Weight in a distant band can pull a mark far out, and the centre too.", "The shares of the highest filled and the lowest empty state are means over any states that are degenerate with them. Those within 0.3 eV can differ, since a flatter band nearby can outweigh that state.", "The rest of the states lies in shells that aren't named, such as most elements' outer s, or in no orbital, as between the atoms. Most metals' empty p shells aren't projected on, so their neighbours' counts and shares take in part of that weight."], "structure": {"cell": {"a": 5.714, "b": 5.678, "c": 5.745, "beta": 114.64}, "sites": [["Co", "4e", 0.2168, 0.0095, 0.2097], ["As", "4e", 0.3431, 0.6274, 0.1382], ["P", "4e", 0.154, 0.1338, 0.8264]], "relaxed_in": "r²SCAN", "starting_structure": "a calculated one from the Alexandria database"}, "values": {"filled_shells": {"Co 3d": {"electrons_per_atom": 7.9, "centre_eV": -2.12, "lower_mark_eV": -4.3, "upper_mark_eV": -0.9}, "As 4s": {"electrons_per_atom": 1.7, "centre_eV": -10.87, "lower_mark_eV": -13.6, "upper_mark_eV": -5.6}, "As 4p": {"electrons_per_atom": 3.4, "centre_eV": -3.55, "lower_mark_eV": -8.4, "upper_mark_eV": -0.9}, "P 3p": {"electrons_per_atom": 3.4, "centre_eV": -3.94, "lower_mark_eV": -8.2, "upper_mark_eV": -1.1}}, "shares_within_0.3_eV_of_the_valence_band_top_percent": {"As 4p": 37, "Co 3d": 28, "P 3p": 26, "As 4s": 1, "the rest": 8}, "shares_within_0.3_eV_of_the_conduction_band_bottom_percent": {"Co 3d": 60, "P 3p": 22, "As 4p": 10, "As 4s": 4, "the rest": 4}, "shares_of_the_highest_filled_state_percent": {"As 4p": 40, "P 3p": 27, "Co 3d": 24, "As 4s": 1, "the rest": 8}, "shares_of_the_lowest_empty_state_percent": {"Co 3d": 69, "P 3p": 16, "As 4p": 8, "As 4s": 1, "the rest": 5}}, "ground_state": {"method": "r²SCAN", "program": "our DFT code", "energy_above_hull_meV_per_atom": 0, "magnetic_order": "none"}, "notes_on_the_results": {"notes": ["The remaining notes are on the crystal's structure and ground state.", "At its size, the gap in r²SCAN is typically 20 to 40% too narrow, by our tests, and can be under half the real one."]}, "run_times": {"this_property": ["Our DFT code, r²SCAN single point with density of states (12 atoms, 180 k-points, 1,210-point k-mesh for the density of states): 32 s on 16 vCPUs (AMD EPYC)."]}}